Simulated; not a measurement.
{"formula": "Rh7Ga3", "space_group": "C2/m", "property": "Bader charges", "method": {"name": "r²SCAN, with Bader's analysis of the density", "program": "our DFT code", "known_error": "In our tests on over 100 crystals, our DFT code's and VASP's mean charges of an element differed by 0.01 e in the median, and by about 0.3 e at most, in perchlorates, where our DFT code's match a calculation with all the electrons."}, "notes": ["Sites are numbered by element in the order of the structure's list, and are given only where an element's atoms differ by 0.05 e or more.", "A Bader charge is not an oxidation state: in a salt it's usually smaller, and in an alloy it also counts how the atoms share the space.", "Our own script averages the atoms' charges, and gives any maximum of the density on a bond between two like atoms of a non-metal or metalloid to those atoms.", "Electrons between the atoms, as in an electride, count as an atom's unless the density has a maximum there."], "structure": {"cell": {"a": 13.302, "b": 4.115, "c": 5.216, "beta": 105.08}, "sites": [["Rh", "2a", 0, 0, 0], ["Rh", "4i", 0.2059, 0, 0.645], ["Rh", "4i", 0.3797, 0, 0.1143], ["Rh", "4i", 0.4167, 0, 0.6394], ["Ga", "2c", 0, 0, 0.5], ["Ga", "4i", 0.1934, 0, 0.1562]], "relaxed_in": "r²SCAN", "starting_structure": "a calculated one from the Alexandria database"}, "values": {"mean_charges_e": {"Rh": -0.29, "Ga": 0.67}, "charges_of_unlike_sites_e": {"Rh1": -0.33, "Rh2": -0.37, "Rh3": -0.27, "Rh4": -0.2}, "mean_basin_volumes_Å3": {"Rh": 15.2, "Ga": 10.5}}, "ground_state": {"method": "r²SCAN", "program": "our DFT code", "energy_above_hull_meV_per_atom": 28, "magnetic_order": "none"}, "run_times": {"this_property": ["Our DFT code, r²SCAN single point with Bader charges (10 atoms, 768 k-points): 16 s on 16 vCPUs (AMD EPYC)."]}}